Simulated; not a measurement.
{"formula": "Rb2SrF4", "space_group": "Pbca", "property": "orbital make-up of the electronic states", "method": {"name": "r²SCAN, with Löwdin's projections of the states", "program": "our DFT code", "known_error": "In our tests on 61 crystals, our DFT code and VASP agreed within 0.05 eV on a centre and 1 point on a share nine times in ten, but another choice of orbitals often changes a share by 10 to 60% of itself, and typically moves a centre by 0.1 eV, or by 0.3 for an early metal's d and 0.7 for a metal's p."}, "notes": ["Our DFT code projects the states on free atoms' orbitals, made orthogonal by Löwdin's method, and our own script averages over energy, so counts and shares are approximate.", "A shell's centre is the mean energy of the middle 80% of its filled states, over all its element's atoms, and its marks are the means around their 10% and 90% points. Its count includes its share of the bonds, so a formally empty shell has one too.", "What a shell has below the lowest energy that is counted, as in the 2s bands of N, O and F, is left out, so its count can be short.", "Energies are from the valence-band top, and states are counted down to −12 eV, or −17 for Rb 4p. A shell may have gaps between its marks, so its centre is a mean and needn't be a level. Weight in a distant band can pull a mark far out, and the centre too.", "The shares of the highest filled and the lowest empty state are means over any states that are degenerate with them. Those within 0.3 eV can differ, since a flatter band nearby can outweigh that state.", "The empty d shell of Sr is projected on for the shares, and not for the counts.", "The d shell of Sr is wide enough to take in part of the neighbours' states, so its weight in the filled states can be too high.", "These states are calculated without spin–orbit coupling, which would split Rb 4p.", "The remaining notes are on the crystal's structure and ground state.", "The gap of a halide in r²SCAN is typically 25 to 35% too narrow, by our tests."], "caution": "Some of these results are doubtful; see the notes after them.", "structure": {"cell": {"a": 6.572, "b": 6.649, "c": 14.15}, "sites": [["Rb", "8c", 0.0072, 0.0446, 0.3468], ["Sr", "4a", 0, 0, 0], ["F", "8c", 0.0795, 0.0367, 0.8359], ["F", "8c", 0.2064, 0.2074, 0.5275]], "relaxed_in": "r²SCAN", "starting_structure": "a calculated one from the Alexandria database"}, "values": {"filled_shells": {"Rb 4p": {"electrons_per_atom": 6.0, "centre_eV": -7.22, "lower_mark_eV": -7.3, "upper_mark_eV": -7.1}, "F 2p": {"electrons_per_atom": 5.8, "centre_eV": -0.55, "lower_mark_eV": -1.2, "upper_mark_eV": -0.1}}, "shares_within_0.3_eV_of_the_valence_band_top_percent": {"F 2p": 96, "Sr 4d": 1, "the rest": 3}, "shares_within_0.3_eV_of_the_conduction_band_bottom_percent": {"F 2p": 1, "Sr 4d": 1, "the rest": 98}, "shares_of_the_highest_filled_state_percent": {"F 2p": 95, "the rest": 5}, "shares_of_the_lowest_empty_state_percent": {"Sr 4d": 1, "the rest": 99}}, "ground_state": {"method": "r²SCAN", "program": "our DFT code", "energy_above_hull_meV_per_atom": 49, "magnetic_order": "none"}, "notes_on_the_results": {"notes": ["The highest energy at which Rb 4p holds most of the states is −7.06 eV, and the next band begins 5.50 eV above that.", "The rest of the states lies in shells that aren't named, such as most elements' outer s, or in no orbital, as between the atoms. At the conduction-band bottom it is so large that the named shells are a poor description. Most metals' empty p shells aren't projected on, so their neighbours' counts and shares take in part of that weight."]}, "run_times": {"this_property": ["Our DFT code, r²SCAN single point with density of states, 2 runs (28 atoms, 48 k-points, 324-point k-mesh for the density of states): 80 to 92 s each on 16 vCPUs (Intel Xeon).", "Of these, the runs added for the analysis of the shells (methods run: r²SCAN) used 25 vCPU-minutes.", "Of these, the runs added for the analysis of the band edges (methods run: r²SCAN) used 21 vCPU-minutes.", "A calculation may also rest on runs that weren't added for it."]}}